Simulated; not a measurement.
{"formula": "Ti3Mo3Ga2", "space_group": "Pmm2", "property": "electric field gradients and quadrupole couplings", "method": {"name": "r²SCAN", "program": "dft", "known_error": "In our tests on 74 crystals, none a known magnet or with a U, 83 quadrupole couplings lay typically 10% from the measured ones, but small ones can be far off, and in four salts with nearly degenerate d orbitals Fe's Mössbauer splittings were mostly 1.6 to 3 times too large."}, "notes": ["The gradients are for atoms at rest. Vzz is the tensor's principal value of largest size. A coupling is the size of eQVzz/h, for the isotope's tabulated quadrupole moment Q (Stone, IAEA, INDC(NDS)-0833, 2021). A site's number counts its element's sites in the structure's order.", "The gradients are those of the magnetic state, whose order, uneven filling of the orbitals or slight distortion can give a site a gradient or an asymmetry that the structure's symmetry forbids. Where it makes a site's atoms differ, the largest is given. An NQR line leaves out the hyperfine field of that order, which would split it."], "caution": "Some of these results are doubtful; see the notes after them.", "values": {"sites": {"Ti1": {"Vzz_1e21_V_per_m2": -0.38, "asymmetry": 0.97, "isotope": "49Ti", "quadrupole_coupling_size_MHz": 2.26, "highest_NQR_line_MHz": 0.436}, "Ti2": {"Vzz_1e21_V_per_m2": 3.66, "asymmetry": 0.22, "isotope": "49Ti", "quadrupole_coupling_size_MHz": 21.8, "highest_NQR_line_MHz": 4.66}, "Mo1": {"Vzz_1e21_V_per_m2": 16.4, "asymmetry": 0.07, "isotope": "95Mo", "quadrupole_coupling_size_MHz": 8.74, "highest_NQR_line_MHz": 2.62}, "Mo2": {"Vzz_1e21_V_per_m2": 8.56, "asymmetry": 0.32, "isotope": "95Mo", "quadrupole_coupling_size_MHz": 4.55, "highest_NQR_line_MHz": 1.34}, "Ga1": {"Vzz_1e21_V_per_m2": -0.78, "asymmetry": 0.92, "Vzz_axis": "along c", "isotope": "69Ga", "quadrupole_coupling_size_MHz": 3.22, "highest_NQR_line_MHz": 1.82}, "Ga2": {"Vzz_1e21_V_per_m2": -0.44, "asymmetry": 0.01, "Vzz_axis": "along b", "isotope": "69Ga", "quadrupole_coupling_size_MHz": 1.84, "highest_NQR_line_MHz": 0.918}}}, "structure": {"cell": {"a": 5.037, "b": 5.001, "c": 4.921}, "sites": [["Ti", "1a", 0, 0, 0], ["Ti", "2f", 0.2529, 0.5, 0.2582], ["Mo", "1a", 0, 0, 0.5047], ["Mo", "2h", 0.5, 0.2613, 0.7431], ["Ga", "1b", 0, 0.5, 0.7551], ["Ga", "1c", 0.5, 0, 0.2482]], "relaxed_in": "r²SCAN", "starting_structure": "a calculated one from the Open Quantum Materials Database"}, "ground_state": {"method": "r²SCAN", "program": "dft", "energy_above_hull_meV_per_atom": 106, "magnetic_order": "antiferromagnetic", "kind_of_order_is_decided_in_this_method": false}, "notes_on_the_results": {"notes": ["By Löwdin's projections, Ga1's p orbital along the axis of Vzz holds 0.93 electrons, and the two across it 0.89 each on average; Ga2's p orbital along the axis of Vzz holds 0.91 electrons, and the two across it 0.90 each on average. These counts move charge from anions to cations, so they compare only between sites with like neighbours, and to about 0.03 electron. In our tests an imbalance of under 0.2 electron followed the gradient poorly.", "At Ti1, Ti2, Mo1 and Mo2, a coarser mesh of k-points may change the gradient by up to a quarter, or by 0.04 × 10²¹ V/m² where it is small.", "Where the asymmetry is near 1, Vzz's sign and axis say little.", "The remaining notes are on the crystal's structure and ground state.", "The magnetic order is undecided, since the lowest states are too close to rank with confidence. DFT often gives a metal weak moments that the real one lacks, so this one's may not be real."]}, "run_times": {"this_property": ["r²SCAN single point with electric field gradients, 2 runs (16 atoms, spin-polarised): 2.0 min (392 k-points) and 2.3 min (800 k-points) on 16 vCPUs (AMD EPYC).", "r²SCAN single point (16 atoms, 392 k-points, spin-polarised): 83 s on 16 vCPUs (AMD EPYC).", "Together these used 90 vCPU-minutes."]}}